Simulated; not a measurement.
{"material": "amorphous SiO₂/largely crystalline HfO₂ with an oxide layer of 75% Pr and 25% Gd", "family": "dipole layers between amorphous silica and largely crystalline hafnia", "design": {"dopant": "Pr", "codopant": "Gd", "share": 25}, "added_cations_1e14_per_cm2": {"Gd": 1.81, "Pr": 5.44}, "method": "Learned potentials made this structure. NEP89 quenched the two films, and PET-MAD relaxed them, and then, with every mass set to 25 u, melted the middle of the stack at 5000 K, held it at 3200 K for 4.5 ps, cooled it to 1400 K in 9 ps and then to 100 K, and relaxed it. r²SCAN in VASP at 420 eV (PAW, Γ point, dipole correction) then relaxed it for up to 12 steps, towards 0.12 eV/Å. Atoms tagged 0 stayed where the potentials put them, and those tagged 2 moved as one body. A threshold shift is the vacuum step of a blank, which is the same stack with a layer of HfO₂, less this stack's. The learned potential is poor for open 4f shells, so it melted Y in place of Gd, and only the DFT relaxation tells the two apart. There Gd is trivalent, with its 4f electrons held in the core, so their levels are left out of the gap. The learned potential is poor for open 4f shells, so it melted La in place of Pr, and only the DFT relaxation tells the two apart. There Pr is trivalent, with its 4f electrons held in the core, so their levels are left out of the gap. Our DFT code has no PAW file of Eu, Gd or Yb with 4f in the core, so VASP calculated these cells. The undoped ones are our DFT code's.", "check_against_measurements": "This method missed its check: for six elements, differences between mean shifts were 0.32 V off, where 0.25 was allowed and predicting no change gives 0.44. That supports a large change's direction, and not its size. The other quantities are unchecked. Measured with Gd alone, in other stacks: about −0.35 V from a cap of unknown dose, though +0.11 V without the gate's silicon overlayer (Caraveo-Frescas et al., Applied Physics Letters, 2012). No measured shift was compared for Pr.", "limits": "There is no silicon channel, gate metal or fixed charge, and the layer was put at the interface by hand. The potentials have no explicit long-range electrostatics. PET-MAD's energies favour large dipoles more than r²SCAN's do, so it probably exaggerates differences between layers. The slab's free faces can set its gap. The melt's height is fixed by an assumed volume for each oxide, which the added thickness mostly repeats.", "note": "This is one small glass. Its step scatters from glass to glass by 0.6 to 1.2 V, depending on the layer, so only the mean of many is a prediction. A state's shares are of its weight inside VASP's PAW spheres, and another division would give other shares.", "caution": "Some of these results are doubtful; see the notes after them.", "zero_of_the_shifts": "The blank only adds HfO₂ to HfO₂, which should shift nothing, yet its vacuum step lies 0.26 ± 0.05 V from that of the stack with no layer, for an unknown cause. So the zero of these shifts is unsure by about that much, and those from the blank were mostly more negative than the measured ones.", "threshold_shift_of_all_cells_V": {"mean": -0.551, "standard_error": 0.065, "cells": 128, "mean_from_the_stack_with_no_layer": -0.287}, "r2SCAN": {"vacuum_step_hafnia_less_silica_eV": -0.228, "slab_gap_eV": 3.931, "highest_filled_state_shares": {"O": 0.89, "Si": 0.0, "Hf": 0.03, "Pr": 0.08, "Gd": 0.0}, "lowest_empty_state_shares": {"O": 0.44, "Si": 0.46, "Hf": 0.0, "Pr": 0.01, "Gd": 0.09}, "threshold_shift_V": -1.038, "largest_force_left_eV_per_angstrom": 0.377, "dopants": {"Gd": {"effective_coordination_number": 4.46, "oxygen_bond_angstrom": 2.223, "share_of_its_oxygens_on_Si": 0.33, "share_of_its_oxygens_on_Hf": 0.56}, "Pr": {"effective_coordination_number": 5.23, "oxygen_bond_angstrom": 2.396, "share_of_its_oxygens_on_Si": 0.65, "share_of_its_oxygens_on_Hf": 0.35}}, "Si_O_Si_bridges": 39, "oxygens_on_one_Si": 18, "O_O_bonds": 0}, "structure_from_the_learned_potentials": {"cell_angstrom": [10.5, 10.5, 29.0], "elements": "O O Si O O O O O O Si Si O Si Si Si O O O Si O O O Si O O O Si Si O O Si O O O Si O Si O O Si O O O O O Si O Si O Si Si O O Si Si Si O O O O O Si O O O O Si Si O O O O Hf O O Hf Hf O O Hf O O O Hf O O O O O O O O O Hf O O O Hf Hf O O Hf O Hf O O Hf O Hf O Hf O O O Hf O Hf Hf O O O O O Hf Hf O Hf Hf Hf Hf O O O O O O Hf O O O O Hf O O Pr Gd O O O O Pr O Pr O Pr O Pr O O O Pr O Gd O", "tags": "01111011100000101111101111100001011011100010001001100011011011101101010121122121111122211211222211222111122221212111122222112112111111221122222211111111111111111111", "positions_angstrom": [[4.499, 5.243, 7.86], [2.442, 3.32, 9.114], [8.932, 6.107, 9.889], [8.038, 7.337, 10.395], [4.736, 8.71, 11.4], [5.368, 9.921, 7.69], [1.671, 1.96, 13.545], [2.767, 10.299, 12.038], [2.182, 7.903, 11.005], [0.792, 3.009, 8.51], [7.914, 2.068, 6.236], [8.447, 5.785, 8.369], [2.76, 0.124, 5.496], [0.438, 2.083, 5.726], [1.34, 7.267, 9.714], [2.792, 8.955, 5.082], [4.24, 4.383, 13.164], [0.796, 8.582, 8.954], [2.328, 2.269, 15.1], [0.022, 6.327, 10.038], [7.813, 3.836, 13.254], [0.823, 3.657, 5.341], [8.462, 8.582, 11.36], [6.05, 1.05, 9.692], [7.964, 6.414, 13.414], [0.421, 0.778, 11.636], [5.696, 9.397, 12.534], [3.788, 9.513, 7.883], [1.086, 4.467, 7.792], [6.609, 2.054, 5.231], [2.963, 7.455, 5.913], [8.865, 9.764, 10.38], [4.731, 3.863, 5.606], [0.004, 5.659, 13.481], [3.286, 4.809, 9.015], [4.02, 1.155, 5.077], [4.91, 4.371, 11.713], [5.843, 4.591, 15.829], [7.978, 1.771, 11.441], [8.201, 5.135, 6.912], [9.337, 1.757, 5.483], [6.716, 5.608, 6.343], [0.969, 9.971, 13.976], [8.079, 3.522, 6.94], [2.84, 0.066, 7.115], [6.01, 0.874, 8.105], [6.12, 5.486, 11.873], [5.057, 2.26, 5.763], [9.622, 5.495, 6.142], [1.472, 0.46, 12.815], [6.43, 1.542, 11.191], [3.342, 8.028, 7.39], [1.396, 0.926, 5.035], [5.08, 5.308, 6.331], [3.24, 9.136, 10.978], [8.175, 0.97, 16.344], [7.493, 1.018, 7.426], [5.113, 8.911, 13.937], [9.656, 8.076, 12.366], [1.676, 6.366, 5.93], [4.109, 4.767, 10.406], [9.57, 6.96, 13.567], [10.314, 2.527, 9.641], [4.261, 6.503, 5.532], [3.366, 9.728, 9.456], [2.389, 6.173, 9.107], [0.707, 5.04, 6.279], [7.616, 5.177, 12.399], [0.707, 1.94, 7.308], [7.204, 8.921, 12.295], [5.08, 1.998, 7.376], [9.624, 7.514, 15.094], [9.07, 4.703, 22.426], [7.228, 10.166, 18.511], [2.275, 7.424, 19.647], [3.819, 2.116, 23.531], [7.319, 2.117, 23.533], [5.593, 2.9, 11.537], [5.568, 6.065, 23.906], [1.858, 9.058, 18.533], [0.258, 10.348, 18.31], [0.156, 7.778, 18.273], [9.022, 7.49, 20.146], [9.241, 3.772, 18.294], [0.315, 8.84, 22.15], [9.072, 3.261, 23.955], [3.818, 8.839, 22.147], [2.088, 4.921, 20.316], [8.068, 2.063, 17.624], [3.823, 6.117, 21.947], [3.878, 1.764, 14.957], [7.488, 7.613, 18.157], [7.313, 8.838, 22.148], [9.063, 9.952, 22.433], [7.317, 6.119, 21.947], [9.064, 0.817, 23.905], [9.159, 4.982, 20.136], [0.305, 6.372, 19.804], [5.566, 9.955, 22.436], [7.323, 3.589, 22.139], [2.068, 3.258, 23.949], [0.296, 1.22, 19.854], [5.694, 2.183, 19.62], [3.87, 1.048, 19.753], [9.022, 2.311, 19.998], [0.319, 6.119, 21.946], [5.571, 4.705, 22.424], [5.567, 0.82, 23.912], [0.316, 7.362, 23.536], [9.112, 10.238, 20.301], [3.817, 7.363, 23.536], [5.471, 10.207, 20.319], [9.063, 8.507, 23.96], [5.566, 4.946, 20.28], [0.252, 10.277, 15.824], [1.781, 9.024, 16.53], [7.347, 6.256, 19.812], [0.317, 2.116, 23.53], [2.066, 6.063, 23.902], [3.821, 3.587, 22.137], [2.067, 0.816, 23.903], [0.315, 0.868, 21.946], [9.409, 1.342, 15.321], [9.02, 8.999, 18.668], [7.313, 7.363, 23.537], [9.243, 4.7, 16.472], [2.114, 3.606, 18.612], [2.066, 9.95, 22.431], [5.672, 8.91, 18.47], [3.849, 6.116, 19.883], [3.665, 5.044, 18.206], [5.167, 8.234, 16.682], [7.352, 4.897, 18.3], [0.397, 2.557, 18.265], [3.825, 0.868, 21.948], [2.067, 8.506, 23.958], [7.362, 1.152, 19.854], [2.054, 3.716, 15.729], [7.314, 0.869, 21.949], [0.319, 3.588, 22.135], [5.564, 8.51, 23.965], [2.071, 4.702, 22.424], [9.067, 6.065, 23.904], [5.57, 3.263, 23.95], [7.683, 6.18, 16.176], [5.435, 3.738, 18.011], [3.808, 9.976, 18.282], [2.769, 6.904, 15.031], [0.556, 5.08, 18.266], [8.594, 4.952, 11.053], [5.905, 2.687, 14.338], [5.448, 7.402, 19.735], [0.931, 5.818, 15.767], [8.835, 9.926, 16.684], [4.634, 6.422, 14.459], [5.755, 0.535, 12.32], [9.772, 2.878, 12.146], [3.649, 2.346, 18.116], [6.695, 0.984, 15.692], [2.114, 2.24, 20.127], [3.813, 9.862, 15.673], [2.034, 10.233, 20.246], [0.066, 0.03, 9.605], [1.698, 1.11, 16.062]]}, "structure_after_r2SCAN": {"cell_angstrom": [10.5, 10.5, 29.0], "elements": "O O Si O O O O O O Si Si O Si Si Si O O O Si O O O Si O O O Si Si O O Si O O O Si O Si O O Si O O O O O Si O Si O Si Si O O Si Si Si O O O O O Si O O O O Si Si O O O O Hf O O Hf Hf O O Hf O O O Hf O O O O O O O O O Hf O O O Hf Hf O O Hf O Hf O O Hf O Hf O Hf O O O Hf O Hf Hf O O O O O Hf Hf O Hf Hf Hf Hf O O O O O O Hf O O O O Hf O O Pr Gd O O O O Pr O Pr O Pr O Pr O O O Pr O Gd O", "tags": "01111011100000101111101111100001011011100010001001100011011011101101010121122121111122211211222211222111122221212111122222112112111111221122222211111111111111111111", "positions_angstrom": [[4.499, 5.243, 7.86], [2.452, 3.272, 9.07], [8.978, 6.033, 9.877], [8.064, 7.226, 10.425], [4.882, 8.659, 11.213], [5.368, 9.921, 7.69], [1.72, 1.827, 13.455], [2.933, 10.232, 12.012], [2.264, 7.857, 10.978], [0.792, 3.009, 8.51], [7.914, 2.068, 6.236], [8.447, 5.785, 8.369], [2.76, 0.124, 5.496], [0.438, 2.083, 5.726], [1.395, 7.203, 9.71], [2.792, 8.955, 5.082], [4.328, 4.196, 13.136], [0.862, 8.498, 8.914], [2.441, 1.987, 14.98], [0.066, 6.269, 10.02], [7.898, 3.695, 13.182], [0.823, 3.657, 5.341], [8.554, 8.447, 11.385], [6.094, 0.986, 9.681], [8.067, 6.25, 13.336], [0.581, 0.733, 11.468], [5.787, 9.265, 12.441], [3.788, 9.513, 7.883], [1.086, 4.467, 7.792], [6.609, 2.054, 5.231], [2.963, 7.455, 5.913], [8.962, 9.626, 10.407], [4.731, 3.863, 5.606], [0.019, 5.278, 13.218], [3.323, 4.74, 9.013], [4.02, 1.155, 5.077], [4.977, 4.23, 11.685], [6.026, 4.292, 15.614], [8.112, 1.643, 11.391], [8.201, 5.135, 6.912], [9.337, 1.757, 5.483], [6.716, 5.608, 6.343], [0.994, 9.772, 13.723], [8.079, 3.522, 6.94], [2.84, 0.066, 7.115], [6.01, 0.874, 8.105], [6.173, 5.366, 11.847], [5.057, 2.26, 5.763], [9.622, 5.495, 6.142], [1.563, 0.342, 12.678], [6.568, 1.431, 11.16], [3.342, 8.028, 7.39], [1.396, 0.926, 5.035], [5.08, 5.308, 6.331], [3.341, 9.076, 10.93], [8.318, 0.607, 16.054], [7.493, 1.018, 7.426], [5.089, 8.717, 13.77], [9.78, 7.868, 12.314], [1.676, 6.366, 5.93], [4.177, 4.609, 10.375], [9.718, 6.669, 13.423], [10.312, 2.568, 9.647], [4.261, 6.503, 5.532], [3.354, 9.731, 9.433], [2.443, 6.1, 9.135], [0.707, 5.04, 6.279], [7.678, 5.024, 12.319], [0.707, 1.94, 7.308], [7.315, 8.786, 12.351], [5.08, 1.998, 7.376], [9.875, 7.14, 14.968], [9.264, 4.26, 22.058], [7.414, 9.706, 18.2], [2.482, 6.976, 19.261], [4.012, 1.674, 23.163], [7.512, 1.674, 23.165], [5.73, 2.79, 11.521], [5.761, 5.623, 23.538], [2.047, 8.626, 18.196], [0.431, 9.908, 17.954], [0.364, 7.342, 17.922], [9.224, 7.056, 19.78], [9.442, 3.333, 18.0], [0.508, 8.397, 21.782], [9.265, 2.818, 23.587], [4.012, 8.396, 21.779], [2.278, 4.48, 19.959], [8.201, 1.636, 17.391], [4.016, 5.674, 21.58], [3.993, 1.555, 14.743], [7.672, 7.185, 17.82], [7.506, 8.395, 21.78], [9.257, 9.509, 22.065], [7.51, 5.676, 21.58], [9.258, 0.374, 23.538], [9.371, 4.552, 19.819], [0.512, 5.934, 19.475], [5.76, 9.513, 22.068], [7.517, 3.146, 21.772], [2.261, 2.816, 23.581], [0.498, 0.786, 19.51], [5.877, 1.708, 19.368], [4.072, 0.615, 19.428], [9.229, 1.867, 19.696], [0.513, 5.677, 21.578], [5.765, 4.262, 22.056], [5.761, 0.378, 23.544], [0.509, 6.92, 23.168], [9.305, 9.794, 19.944], [4.011, 6.92, 23.168], [5.647, 9.725, 19.973], [9.256, 8.064, 23.592], [5.755, 4.494, 19.918], [0.405, 9.911, 15.602], [2.014, 8.696, 16.214], [7.544, 5.839, 19.479], [0.511, 1.673, 23.162], [2.26, 5.621, 23.534], [4.015, 3.145, 21.77], [2.26, 0.374, 23.535], [0.508, 0.426, 21.579], [9.592, 1.016, 15.108], [9.199, 8.566, 18.322], [7.507, 6.92, 23.169], [9.44, 4.175, 16.168], [2.314, 3.152, 18.184], [2.26, 9.508, 22.063], [5.863, 8.454, 18.164], [4.02, 5.661, 19.536], [3.868, 4.584, 17.881], [5.308, 7.808, 16.38], [7.603, 4.487, 18.006], [0.564, 2.114, 17.946], [4.018, 0.426, 21.581], [2.26, 8.063, 23.591], [7.579, 0.716, 19.506], [2.174, 3.332, 15.813], [7.508, 0.426, 21.582], [0.513, 3.146, 21.768], [5.758, 8.067, 23.597], [2.264, 4.26, 22.056], [9.261, 5.623, 23.536], [5.763, 2.82, 23.583], [7.883, 5.694, 15.92], [5.682, 3.294, 17.777], [4.008, 9.553, 17.979], [2.79, 6.467, 14.796], [0.738, 4.646, 17.954], [8.642, 4.818, 10.972], [6.01, 2.472, 14.125], [5.636, 6.928, 19.382], [1.04, 5.461, 15.604], [8.969, 9.552, 16.354], [4.776, 6.246, 14.461], [5.883, 0.41, 12.275], [9.908, 2.827, 12.12], [3.88, 1.873, 17.777], [6.83, 0.68, 15.412], [2.314, 1.784, 19.727], [4.012, 9.757, 15.552], [2.204, 9.778, 19.898], [0.07, -0.026, 9.485], [1.89, 0.729, 15.84]]}, "notes_on_the_results": {"known_limit": "Where our DFT code holds a lanthanide's 4f shell in the core, it uses pslibrary's PAW files with an added f projector. That projector was set by agreement with VASP, so a repeat in VASP isn't wholly independent. "}, "run_times": ["melt and quench of 2 cells with the learned potential PET-MAD, 64 runs (164 atoms): 1,934 to 5,823 s each on 4 vCPUs (AMD EPYC, Intel Xeon).", "r²SCAN relaxation in VASP, 128 runs (164 atoms): 898 to 4,539 s each on 16 vCPUs (AMD EPYC, Intel Xeon).", "HSE06 single point in VASP, 4 runs (164 atoms): 1,324 to 2,390 s each on 16 vCPUs (AMD EPYC, Intel Xeon)."]}